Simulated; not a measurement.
{"formula": "Y3Zn4Si2", "space_group": "C2/m", "property": "electric field gradients and quadrupole couplings", "method": {"name": "r²SCAN", "program": "dft", "known_error": "In our tests on 74 crystals, 83 quadrupole couplings of various elements lay typically 10% from the measured ones, and within 25% four times in five, though small ones can be far off."}, "notes": ["The gradients are for atoms at rest. Vzz is the tensor's principal value of largest size. A coupling is the size of eQVzz/h, for the isotope's tabulated quadrupole moment Q (Stone, IAEA, INDC(NDS)-0833, 2021). A site's number counts its element's sites in the structure's order."], "caution": "Some of these results are doubtful; see the notes after them.", "structure": {"cell": {"a": 10.633, "b": 4.179, "c": 8.294, "beta": 107.03}, "sites": [["Y", "2a", 0, 0, 0], ["Y", "4i", 0.3261, 0, 0.3457], ["Zn", "4i", 0.0275, 0, 0.3644], ["Zn", "4i", 0.2587, 0, 0.9251], ["Si", "4i", 0.3898, 0, 0.7244]], "relaxed_in": "r²SCAN", "starting_structure": "a calculated one from the Alexandria database"}, "values": {"sites": {"Y1": {"Vzz_1e21_V_per_m2": 3.11, "asymmetry": 0.6}, "Y2": {"Vzz_1e21_V_per_m2": 2.05, "asymmetry": 0.95}, "Zn1": {"Vzz_1e21_V_per_m2": 3.21, "asymmetry": 0.84, "Vzz_axis": "at 81° to its shortest bond (to Si)", "isotope": "67Zn", "quadrupole_coupling_size_MHz": 9.48, "highest_NQR_line_MHz": 2.57}, "Zn2": {"Vzz_1e21_V_per_m2": 4.9, "asymmetry": 0.12, "Vzz_axis": "at 80° to its shortest bond (to Si)", "isotope": "67Zn", "quadrupole_coupling_size_MHz": 14.5, "highest_NQR_line_MHz": 4.33}, "Si": {"Vzz_1e21_V_per_m2": -1.38, "asymmetry": 0.58}}}, "ground_state": {"method": "r²SCAN", "program": "dft", "energy_above_hull_meV_per_atom": 12, "magnetic_order": "none"}, "notes_on_the_results": {"notes": ["At Y1, Y2 and Si, a coarser mesh of k-points may change the gradient by up to a quarter, or by 0.04 × 10²¹ V/m² where it is small.", "Where the asymmetry is near 1, Vzz's sign and axis say little."]}, "run_times": {"this_property": ["r²SCAN single point with electric field gradients, 2 runs (9 atoms): 15 s (1,200 k-points) and 32 s (2,400 k-points) on 16 vCPUs (AMD EPYC)."]}}